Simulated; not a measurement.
{"formula": "NaMnVO4", "space_group": "Cmcm", "property": "magnetic ground state among collinear orders", "method": {"name": "r²SCAN+U (U = 1.7 eV on Mn and 1 eV on V)", "program": "dft", "known_error": "On oxides and halides with a U in our tests, it told rightly whether a magnet has a net moment or is an antiferromagnet in 158 of 184, missed measured ordered moments by 0.3 μB on average, and gave an order to 10 of 11 that really have none. Its competing phases and elements may have used any of our builds. Put on one zero, their energies agreed within 0.13 meV per atom in nine of ten, but about one magnetic run in fifty ended in another state."}, "notes": ["The moments are spins alone, and a site's is that within a sphere whose radius is about 0.4 of its atom's shortest bond.", "In our tests on oxides of divalent Mn or Ni, the gap in r²SCAN with a U was mostly too narrow, by up to 1.8 eV."], "caution": "Some of these results are doubtful; see the notes after them.", "values": {"magnetic_order": "antiferromagnetic", "kind_of_order_is_decided_in_this_method": true, "net_moment_μB_per_formula_unit": 0.0, "site_moments_μB": {"Mn": [4.16, -4.16]}, "list_of_orders": [{"order": "the ground state's order (spins opposed in all of the Mn–Mn pairs at 3.44 Å and all at 5.28 Å)", "energy_meV_per_magnetic_atom": -4.0}, {"order": "spins opposed in all of the Mn–Mn pairs at 3.44 Å and half at 5.28 Å", "energy_meV_per_magnetic_atom": -2.9}, {"order": "spins opposed in half of the Mn–Mn pairs at 3.44 Å and all at 5.28 Å", "energy_meV_per_magnetic_atom": -2.2}, {"order": "spins opposed in all of the Mn–Mn pairs at 3.44 Å and none at 5.28 Å", "energy_meV_per_magnetic_atom": -1.7}, {"order": "parallel spins", "energy_meV_per_magnetic_atom": 0}]}, "structure": {"cell": {"a": 5.702, "b": 8.891, "c": 6.876}, "sites": [["Na", "4c", 0, 0.3164, 0.25], ["Mn", "4a", 0, 0, 0], ["V", "4c", 0, 0.6544, 0.25], ["O", "8f", 0, 0.2311, 0.5545], ["O", "8g", 0.2512, 0.0398, 0.25]], "relaxed_in": "r²SCAN+U (U = 1.7 eV on Mn and 1 eV on V)", "starting_structure": "a calculated one from the Open Quantum Materials Database"}, "ground_state": {"method": "r²SCAN+U", "program": "dft", "energy_above_hull_meV_per_atom": 0}, "notes_on_the_results": {"notes": ["By their coarse meshes of k-points, the list's energies can be several meV off.", "Spins are opposed in all of the Mn–Mn pairs at 3.44 Å. The spins form alternating (011) layers, 2.7 Å apart.", "This is the lowest state found from nine collinear starts. The list's distances and energies, per Mn, are from rougher runs with fewer k-points, on the structure relaxed from parallel spins. With the full k-points, and relaxed only where that promised a gain, this state lies 4.0 meV per Mn below parallel spins. Relaxing this order promised next to no gain, so its structure is the one to which the parallel start relaxed. The list leaves out further states, from −1.1 up."]}}